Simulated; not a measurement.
{"material": "amorphous Si₀.₆Be₀.₄O₀.₉₇N₀.₄₂ on 4H-SiC", "family": "amorphous insulators on GaN and silicon carbide", "design": {"channel": "4H-SiC", "host": "Si", "guest": "Be", "share": 0.4, "nitrogen": 0.3}, "what": "one periodic stack of amorphous Si₀.₆Be₀.₄O₀.₉₇N₀.₄₂ and 4H-SiC(0001), with two interfaces", "formula": "Be20C120H24N24O56Si150", "method": "Quenched from the melt with the learned potential PET-MAD, and partly relaxed in r²SCAN with the channel's inner planes held. The barriers use this stack's line-up, HSE06 edges for the channel, and dielectric-dependent PBE0 edges for the vibrating glass. The channel is two mirrored halves, whose backs are capped with hydrogen and face each other across a gap.", "check_against_measurements": {"summary": "Barriers for holes were compared with 18 photoemission values from three groups, mostly of simple oxides on GaN. A change of insulator within one group's values was 0.63 eV off, against 1.03 eV for predicting no change, but among the metal oxides alone it was hardly better than predicting no change. Barriers for electrons failed the same check (1.6 eV off, no better than no change), and oxynitrides, the interface's own dipole and the other properties are unchecked.", "properties": {"barrier for holes": {"bar": "missed, with an error in a change of 0.63 eV, where 0.5 was allowed and predicting no change gives 1.03", "least_change_taken_as_resolved": "0.65 eV"}}, "failed": {"barrier for electrons": "an error in a change of 1.63 eV, against a bar of 0.50 and 1.60 for predicting no change"}}, "known_limit": "Against 12 measured cases on GaN and SiC, ten of this method's conduction edges were within about 0.8 eV, as often high as low. MgO's was about 3 eV too low, and that of an oxide of Al and Ti 1.5 eV too high. So a change in the barrier for electrons between insulators was no better than predicting none.", "caveats": ["By our own rule, a cell is partly crystallised if its cations' strongest Bragg peak is over half a perfect crystal's. Glassy ones have 0.15 to 0.4 of it, and some lie between.", "The hybrid's gaps of these glasses can miss those of real films by about 2 eV either way. Silica's is 9.9 eV against a measured 8.9 (Afanas'ev and Stesmans, 2000), and MgO's barriers on GaN are 2.3 eV for holes and 0.1 for electrons, against a measured 1.2 and 2.8 (Supardan and colleagues, 2019)."], "against_photoemission": "This very pair wasn't compared. In the check's SiO₂ on 4H-SiC, the insulator's conduction edge over the channel's valence edge is 0.13 eV above one group's measured value, and the barrier for holes is 0.88 eV above one group's measured value. Nitrogen moves the valence edge, and this design may miss by another amount.", "quench_ps": 13.8, "partly_crystallised": false, "strongest_bragg_peak_of_the_cations": 0.268, "barriers_ev": {"electrons": 1.582, "holes": 2.236}, "r2scan_gap_at_one_k_point_ev": 2.252, "largest_force_left_ev_angstrom": 0.033, "structure_from_learned_potential": {"lattice_angstrom": [[9.228, 5.328, 0.0], [-9.228, 5.328, 0.0], [0.0, 0.0, 44.599]], "sites_fractional": [["Si", 0.0016, 0.506, 0.6126], ["Si", 0.1692, 0.8429, 0.6167], ["Si", 0.0014, 0.0118, 0.616], ["Si", 0.1707, 0.3364, 0.6135], ["Si", 0.332, 0.6684, 0.6132], ["Si", 0.332, 0.1706, 0.6122], ["Si", 0.4995, 0.5048, 0.6109], ["Si", 0.6608, 0.8378, 0.6152], ["Si", 0.4961, 0.9982, 0.6145], ["Si", 0.6613, 0.3446, 0.6168], ["Si", 0.8377, 0.6728, 0.6122], ["Si", 0.8362, 0.1763, 0.619], ["C", 0.1674, 0.6747, 0.6003], ["C", 0.3335, 0.0031, 0.6005], ["C", 0.1645, 0.1699, 0.5989], ["C", 0.3322, 0.5026, 0.5986], ["C", 0.4987, 0.8355, 0.5987], ["C", 0.4996, 0.338, 0.5991], ["C", 0.669, 0.6733, 0.6007], ["C", 0.8312, 0.0061, 0.6031], ["C", 0.6666, 0.174, 0.6046], ["C", 0.8313, 0.5017, 0.5997], ["C", 0.0033, 0.8437, 0.6011], ["C", 0.0016, 0.3367, 0.6018], ["Si", 0.167, 0.669, 0.5581], ["Si", 0.3326, 0.9992, 0.5581], ["Si", 0.1657, 0.1668, 0.5575], ["Si", 0.3326, 0.5, 0.557], ["Si", 0.4998, 0.8337, 0.5575], ["Si", 0.5003, 0.3338, 0.5573], ["Si", 0.6673, 0.6684, 0.5578], ["Si", 0.8329, 0.0016, 0.5592], ["Si", 0.6672, 0.1684, 0.5595], ["Si", 0.8324, 0.4995, 0.5577], ["Si", 0.0014, 0.836, 0.5584], ["Si", 0.9998, 0.3331, 0.5585], ["C", 0.1667, 0.5, 0.544], ["C", 0.3333, 0.8333, 0.544], ["C", 0.1667, 1.0, 0.544], ["C", 0.3333, 0.3333, 0.544], ["C", 0.5, 0.6667, 0.544], ["C", 0.5, 0.1667, 0.544], ["C", 0.6667, 0.5, 0.544], ["C", 0.8333, 0.8333, 0.544], ["C", 0.6667, 1.0, 0.544], ["C", 0.8333, 0.3333, 0.544], ["C", 0.0, 0.6667, 0.544], ["C", 0.0, 0.1667, 0.544], ["Si", 0.1667, 0.5, 0.5015], ["Si", 0.3333, 0.8333, 0.5015], ["Si", 0.1667, 1.0, 0.5015], ["Si", 0.3333, 0.3333, 0.5015], ["Si", 0.5, 0.6667, 0.5015], ["Si", 0.5, 0.1667, 0.5015], ["Si", 0.6667, 0.5, 0.5015], ["Si", 0.8333, 0.8333, 0.5015], ["Si", 0.6667, 1.0, 0.5015], ["Si", 0.8333, 0.3333, 0.5015], ["Si", 0.0, 0.6667, 0.5015], ["Si", 0.0, 0.1667, 0.5015], ["C", 0.1667, 0.6667, 0.4874], ["C", 0.3333, 0.0, 0.4874], ["C", 0.1667, 0.1667, 0.4874], ["C", 0.3333, 0.5, 0.4874], ["C", 0.5, 0.8333, 0.4874], ["C", 0.5, 0.3333, 0.4874], ["C", 0.6667, 0.6667, 0.4874], ["C", 0.8333, 0.0, 0.4874], ["C", 0.6667, 0.1667, 0.4874], ["C", 0.8333, 0.5, 0.4874], ["C", 0.0, 0.8333, 0.4874], ["C", 0.0, 0.3333, 0.4874], ["Si", 0.1667, 0.6667, 0.4451], ["Si", 0.3333, 0.0, 0.4451], ["Si", 0.1667, 0.1667, 0.4451], ["Si", 0.3333, 0.5, 0.4451], ["Si", 0.5, 0.8333, 0.4451], ["Si", 0.5, 0.3333, 0.4451], ["Si", 0.6667, 0.6667, 0.4451], ["Si", 0.8333, 0.0, 0.4451], ["Si", 0.6667, 0.1667, 0.4451], ["Si", 0.8333, 0.5, 0.4451], ["Si", 0.0, 0.8333, 0.4451], ["Si", 0.0, 0.3333, 0.4451], ["C", 1.0, 0.5, 0.4311], ["C", 0.1667, 0.8333, 0.4311], ["C", 0.0, 0.0, 0.4311], ["C", 0.1667, 0.3333, 0.4311], ["C", 0.3333, 0.6667, 0.4311], ["C", 0.3333, 0.1667, 0.4311], ["C", 0.5, 0.5, 0.4311], ["C", 0.6667, 0.8333, 0.4311], ["C", 0.5, 1.0, 0.4311], ["C", 0.6667, 0.3333, 0.4311], ["C", 0.8333, 0.6667, 0.4311], ["C", 0.8333, 0.1667, 0.4311], ["Si", 1.0, 0.5, 0.3886], ["Si", 0.1667, 0.8333, 0.3886], ["Si", 0.0, 0.0, 0.3886], ["Si", 0.1667, 0.3333, 0.3886], ["Si", 0.3333, 0.6667, 0.3886], ["Si", 0.3333, 0.1667, 0.3886], ["Si", 0.5, 0.5, 0.3886], ["Si", 0.6667, 0.8333, 0.3886], ["Si", 0.5, 1.0, 0.3886], ["Si", 0.6667, 0.3333, 0.3886], ["Si", 0.8333, 0.6667, 0.3886], ["Si", 0.8333, 0.1667, 0.3886], ["C", 0.1667, 0.6667, 0.3745], ["C", 0.3333, 0.0, 0.3745], ["C", 0.1667, 0.1667, 0.3745], ["C", 0.3333, 0.5, 0.3745], ["C", 0.5, 0.8333, 0.3745], ["C", 0.5, 0.3333, 0.3745], ["C", 0.6667, 0.6667, 0.3745], ["C", 0.8333, 0.0, 0.3745], ["C", 0.6667, 0.1667, 0.3745], ["C", 0.8333, 0.5, 0.3745], ["C", 0.0, 0.8333, 0.3745], ["C", 0.0, 0.3333, 0.3745], ["H", 0.1667, 0.6667, 0.3505], ["H", 0.3333, 0.0, 0.3505], ["H", 0.1667, 0.1667, 0.3505], ["H", 0.3333, 0.5, 0.3505], ["H", 0.5, 0.8333, 0.3505], ["H", 0.5, 0.3333, 0.3505], ["H", 0.6667, 0.6667, 0.3505], ["H", 0.8333, 0.0, 0.3505], ["H", 0.6667, 0.1667, 0.3505], ["H", 0.8333, 0.5, 0.3505], ["H", 0.0, 0.8333, 0.3505], ["H", 0.0, 0.3333, 0.3505], ["Si", 0.005, 0.4994, 0.0015], ["Si", 0.1699, 0.83, 0.9992], ["Si", 0.0068, 0.0076, 0.9987], ["Si", 0.1745, 0.3353, 0.9974], ["Si", 0.3369, 0.6668, 0.0029], ["Si", 0.334, 0.1661, 0.9998], ["Si", 0.5023, 0.4992, 0.0003], ["Si", 0.6665, 0.8334, 0.0013], ["Si", 0.5017, 0.0002, 0.001], ["Si", 0.6686, 0.3371, 0.997], ["Si", 0.8377, 0.6706, 0.001], ["Si", 0.837, 0.1664, 0.9979], ["C", 0.1693, 0.6666, 0.0157], ["C", 0.334, 0.9986, 0.0135], ["C", 0.1707, 0.1695, 0.0148], ["C", 0.337, 0.5003, 0.0144], ["C", 0.5022, 0.8348, 0.0159], ["C", 0.504, 0.3333, 0.014], ["C", 0.6686, 0.6673, 0.0144], ["C", 0.8349, 0.9996, 0.0135], ["C", 0.6702, 0.1708, 0.0118], ["C", 0.8355, 0.5001, 0.0131], ["C", 0.0053, 0.8367, 0.0127], ["C", 0.0036, 0.3316, 0.013], ["Si", 0.1671, 0.6669, 0.0572], ["Si", 0.3329, 0.9995, 0.0562], ["Si", 0.1672, 0.1675, 0.0562], ["Si", 0.3335, 0.499, 0.0565], ["Si", 0.5003, 0.8336, 0.0574], ["Si", 0.5008, 0.3331, 0.0562], ["Si", 0.6667, 0.6668, 0.0567], ["Si", 0.834, 0.0004, 0.056], ["Si", 0.6676, 0.1683, 0.0556], ["Si", 0.8329, 0.4992, 0.0561], ["Si", 0.0014, 0.8345, 0.0559], ["Si", 0.0009, 0.3323, 0.0558], ["C", 0.1667, 0.5, 0.0704], ["C", 0.3333, 0.8333, 0.0704], ["C", 0.1667, 1.0, 0.0704], ["C", 0.3333, 0.3333, 0.0704], ["C", 0.5, 0.6667, 0.0704], ["C", 0.5, 0.1667, 0.0704], ["C", 0.6667, 0.5, 0.0704], ["C", 0.8333, 0.8333, 0.0704], ["C", 0.6667, 1.0, 0.0704], ["C", 0.8333, 0.3333, 0.0704], ["C", 0.0, 0.6667, 0.0704], ["C", 0.0, 0.1667, 0.0704], ["Si", 0.1667, 0.5, 0.1129], ["Si", 0.3333, 0.8333, 0.1129], ["Si", 0.1667, 1.0, 0.1129], ["Si", 0.3333, 0.3333, 0.1129], ["Si", 0.5, 0.6667, 0.1129], ["Si", 0.5, 0.1667, 0.1129], ["Si", 0.6667, 0.5, 0.1129], ["Si", 0.8333, 0.8333, 0.1129], ["Si", 0.6667, 1.0, 0.1129], ["Si", 0.8333, 0.3333, 0.1129], ["Si", 0.0, 0.6667, 0.1129], ["Si", 0.0, 0.1667, 0.1129], ["C", 0.1667, 0.6667, 0.1271], ["C", 0.3333, 0.0, 0.1271], ["C", 0.1667, 0.1667, 0.1271], ["C", 0.3333, 0.5, 0.1271], ["C", 0.5, 0.8333, 0.1271], ["C", 0.5, 0.3333, 0.1271], ["C", 0.6667, 0.6667, 0.1271], ["C", 0.8333, 0.0, 0.1271], ["C", 0.6667, 0.1667, 0.1271], ["C", 0.8333, 0.5, 0.1271], ["C", 0.0, 0.8333, 0.1271], ["C", 0.0, 0.3333, 0.1271], ["Si", 0.1667, 0.6667, 0.1694], ["Si", 0.3333, 0.0, 0.1694], ["Si", 0.1667, 0.1667, 0.1694], ["Si", 0.3333, 0.5, 0.1694], ["Si", 0.5, 0.8333, 0.1694], ["Si", 0.5, 0.3333, 0.1694], ["Si", 0.6667, 0.6667, 0.1694], ["Si", 0.8333, 0.0, 0.1694], ["Si", 0.6667, 0.1667, 0.1694], ["Si", 0.8333, 0.5, 0.1694], ["Si", 0.0, 0.8333, 0.1694], ["Si", 0.0, 0.3333, 0.1694], ["C", 1.0, 0.5, 0.1834], ["C", 0.1667, 0.8333, 0.1834], ["C", 0.0, 0.0, 0.1834], ["C", 0.1667, 0.3333, 0.1834], ["C", 0.3333, 0.6667, 0.1834], ["C", 0.3333, 0.1667, 0.1834], ["C", 0.5, 0.5, 0.1834], ["C", 0.6667, 0.8333, 0.1834], ["C", 0.5, 1.0, 0.1834], ["C", 0.6667, 0.3333, 0.1834], ["C", 0.8333, 0.6667, 0.1834], ["C", 0.8333, 0.1667, 0.1834], ["Si", 1.0, 0.5, 0.2258], ["Si", 0.1667, 0.8333, 0.2258], ["Si", 0.0, 0.0, 0.2258], ["Si", 0.1667, 0.3333, 0.2258], ["Si", 0.3333, 0.6667, 0.2258], ["Si", 0.3333, 0.1667, 0.2258], ["Si", 0.5, 0.5, 0.2258], ["Si", 0.6667, 0.8333, 0.2258], ["Si", 0.5, 1.0, 0.2258], ["Si", 0.6667, 0.3333, 0.2258], ["Si", 0.8333, 0.6667, 0.2258], ["Si", 0.8333, 0.1667, 0.2258], ["C", 0.1667, 0.6667, 0.24], ["C", 0.3333, 0.0, 0.24], ["C", 0.1667, 0.1667, 0.24], ["C", 0.3333, 0.5, 0.24], ["C", 0.5, 0.8333, 0.24], ["C", 0.5, 0.3333, 0.24], ["C", 0.6667, 0.6667, 0.24], ["C", 0.8333, 0.0, 0.24], ["C", 0.6667, 0.1667, 0.24], ["C", 0.8333, 0.5, 0.24], ["C", 0.0, 0.8333, 0.24], ["C", 0.0, 0.3333, 0.24], ["H", 0.1667, 0.6667, 0.264], ["H", 0.3333, 0.0, 0.264], ["H", 0.1667, 0.1667, 0.264], ["H", 0.3333, 0.5, 0.264], ["H", 0.5, 0.8333, 0.264], ["H", 0.5, 0.3333, 0.264], ["H", 0.6667, 0.6667, 0.264], ["H", 0.8333, 0.0, 0.264], ["H", 0.6667, 0.1667, 0.264], ["H", 0.8333, 0.5, 0.264], ["H", 0.0, 0.8333, 0.264], ["H", 0.0, 0.3333, 0.264], ["O", 0.1329, 0.881, 0.777], ["O", 0.2113, 0.0992, 0.6965], ["Be", 0.4753, 0.3124, 0.9526], ["Si", 0.9091, 0.5449, 0.8356], ["Si", 0.3244, 0.2411, 0.7175], ["O", 0.6826, 0.5946, 0.693], ["Be", 0.3502, 0.444, 0.7576], ["O", 0.6838, 0.7877, 0.7613], ["N", 0.7774, 0.8919, 0.7086], ["O", 0.5008, 0.9777, 0.9644], ["O", 0.838, 0.1561, 0.9615], ["N", 0.0033, 0.5826, 0.7547], ["Be", 0.5122, 0.5295, 0.8973], ["Si", 0.0223, 0.5308, 0.7184], ["O", 0.9604, 0.6162, 0.6981], ["N", 0.293, 0.1422, 0.8533], ["Si", 0.01, 0.4917, 0.8938], ["N", 0.4819, 0.8384, 0.9135], ["Si", 0.8609, 0.2085, 0.6931], ["N", 0.0053, 0.315, 0.7702], ["Si", 0.3024, 0.2539, 0.8842], ["O", 0.4284, 0.3652, 0.6938], ["O", 0.6861, 0.1531, 0.9086], ["O", 0.9661, 0.6906, 0.8142], ["Si", 0.5848, 0.6339, 0.7762], ["O", 0.4223, 0.0218, 0.8852], ["Si", 0.9913, 0.6585, 0.6633], ["O", 0.8554, 0.6679, 0.6486], ["O", 0.4889, 0.507, 0.6484], ["O", 0.3469, 0.7949, 0.7574], ["Si", 0.8401, 0.8827, 0.7433], ["N", 0.8935, 0.4275, 0.8061], ["Be", 0.9286, 0.9794, 0.8913], ["Si", 0.6002, 0.0067, 0.8257], ["N", 0.0203, 0.0373, 0.9611], ["O", 0.2031, 0.3426, 0.6508], ["O", 0.0095, 0.2784, 0.8301], ["O", 0.8556, 0.1976, 0.656], ["Si", 0.3131, 0.7762, 0.7213], ["O", 0.6421, 0.3766, 0.6532], ["O", 0.9051, 0.8277, 0.8863], ["Si", 0.4978, 0.8339, 0.9512], ["O", 0.9759, 0.8699, 0.6919], ["N", 0.5093, 0.492, 0.961], ["O", 0.001, 0.5237, 0.649], ["N", 0.1926, 0.8483, 0.7202], ["Be", 0.5407, 0.7714, 0.8615], ["Si", 0.365, 0.7274, 0.7878], ["O", 0.6876, 0.5878, 0.9134], ["N", 0.1482, 0.8276, 0.6566], ["O", 0.0286, 0.514, 0.9649], ["O", 0.2271, 0.344, 0.869], ["O", 0.8629, 0.4415, 0.9119], ["O", 0.9274, 0.3692, 0.7068], ["N", 0.979, 0.0369, 0.7591], ["O", 0.1708, 0.7975, 0.9624], ["O", 0.1976, 0.601, 0.7141], ["Be", 0.7929, 0.7543, 0.695], ["O", 0.6888, 0.3748, 0.7643], ["N", 0.2043, 0.3433, 0.9591], ["N", 0.169, 0.6109, 0.9131], ["O", 0.3555, 0.689, 0.8636], ["Si", 0.5597, 0.9978, 0.8922], ["N", 0.7671, 0.5523, 0.8541], ["O", 0.501, 0.8499, 0.8068], ["O", 0.9781, 0.3087, 0.8896], ["Si", 0.0475, 0.2132, 0.7461], ["Si", 0.1473, 0.9184, 0.6899], ["Si", 0.0552, 0.2603, 0.863], ["Si", 0.475, 0.8164, 0.6653], ["O", 0.4574, 0.3618, 0.8981], ["O", 0.8233, 0.6632, 0.9642], ["Be", 0.1178, 0.0627, 0.8457], ["Si", 0.11, 0.8443, 0.8143], ["Si", 0.36, 0.0212, 0.852], ["O", 0.64, 0.8286, 0.9641], ["N", 0.3324, 0.1705, 0.9617], ["N", 0.4697, 0.8309, 0.7028], ["N", 0.3399, 0.6723, 0.9631], ["O", 0.9027, 0.7668, 0.7453], ["N", 0.0417, 0.5632, 0.8591], ["N", 0.605, 0.6578, 0.8672], ["O", 0.0086, 0.0878, 0.8641], ["O", 0.4748, 0.9591, 0.6502], ["O", 0.6629, 0.6385, 0.8067], ["Be", 0.8926, 0.0589, 0.947], ["O", 0.4697, 0.411, 0.8341], ["Be", 0.0649, 0.9944, 0.7821], ["Si", 0.5205, 0.3109, 0.765], ["O", 0.7071, 0.1011, 0.7065], ["Be", 0.7315, 0.3122, 0.9265], ["Be", 0.3982, 0.2589, 0.8244], ["O", 0.0686, 0.9758, 0.8169], ["Si", 0.5747, 0.4589, 0.6738], ["N", 0.2344, 0.3033, 0.74], ["Be", 0.335, 0.5017, 0.657], ["Be", 0.8419, 0.4631, 0.7734], ["Si", 0.9025, 0.2694, 0.8027], ["Be", 0.3548, 0.4953, 0.9476], ["O", 0.4127, 0.6033, 0.777], ["O", 0.3932, 0.5572, 0.913], ["N", 0.6189, 0.9507, 0.8604], ["N", 0.2361, 0.8573, 0.8378], ["Si", 0.1842, 0.1759, 0.9481], ["O", 0.7475, 0.1157, 0.8069], ["O", 0.3184, 0.1696, 0.6477], ["Si", 0.0553, 0.766, 0.748], ["N", 0.3428, 0.6553, 0.6512], ["Si", 0.6177, 0.5531, 0.8388], ["Si", 0.3431, 0.6703, 0.9002], ["Si", 0.1706, 0.6509, 0.9504], ["Be", 0.211, 0.6828, 0.8446], ["Be", 0.6478, 0.9393, 0.7094], ["O", 0.4358, 0.2107, 0.7363], ["O", 0.0217, 0.0544, 0.6526], ["Be", 0.1901, 0.1793, 0.6607], ["O", 0.6337, 0.837, 0.6518], ["N", 0.6561, 0.3588, 0.9554], ["Si", 0.7684, 0.6734, 0.8815], ["O", 0.21, 0.6271, 0.8043], ["O", 0.8628, 0.0419, 0.9129], ["O", 0.5145, 0.4722, 0.7592], ["O", 0.1901, 0.1583, 0.911], ["O", 0.4148, 0.2286, 0.7923], ["Be", 0.8426, 0.171, 0.9075], ["Si", 0.6806, 0.5358, 0.9482], ["Be", 0.0608, 0.5073, 0.7835], ["O", 0.5045, 0.0875, 0.8298], ["O", 0.9857, 0.1697, 0.7075], ["Be", 0.9362, 0.9979, 0.6895]]}, "structure_after_r2scan": {"lattice_angstrom": [[9.228, 5.328, 0.0], [-9.228, 5.328, 0.0], [0.0, 0.0, 44.599]], "sites_fractional": [["Si", 0.999, 0.5026, 0.6125], ["Si", 0.1668, 0.8389, 0.6169], ["Si", 0.9989, 0.0078, 0.616], ["Si", 0.1681, 0.3339, 0.6134], ["Si", 0.3299, 0.6656, 0.6132], ["Si", 0.3299, 0.1676, 0.6126], ["Si", 0.4978, 0.502, 0.6114], ["Si", 0.6592, 0.8355, 0.6153], ["Si", 0.4943, 0.9956, 0.6149], ["Si", 0.659, 0.3409, 0.6167], ["Si", 0.8354, 0.6698, 0.6126], ["Si", 0.8343, 0.173, 0.6189], ["C", 0.1652, 0.6714, 0.6003], ["C", 0.332, 0.0008, 0.6007], ["C", 0.1627, 0.1674, 0.599], ["C", 0.3309, 0.5003, 0.5987], ["C", 0.4971, 0.8337, 0.5988], ["C", 0.4972, 0.3353, 0.5993], ["C", 0.6671, 0.6709, 0.601], ["C", 0.8296, 0.0036, 0.603], ["C", 0.6648, 0.1711, 0.6047], ["C", 0.8291, 0.4992, 0.5997], ["C", 0.001, 0.8406, 0.6012], ["C", 0.9992, 0.3342, 0.6017], ["Si", 0.1669, 0.6686, 0.5581], ["Si", 0.3324, 0.9988, 0.5583], ["Si", 0.1655, 0.1665, 0.5575], ["Si", 0.3325, 0.4996, 0.5571], ["Si", 0.4995, 0.8333, 0.5576], ["Si", 0.4999, 0.3334, 0.5575], ["Si", 0.667, 0.6679, 0.558], ["Si", 0.8326, 0.0009, 0.5592], ["Si", 0.6667, 0.1677, 0.5596], ["Si", 0.8318, 0.499, 0.5578], ["Si", 0.0011, 0.8355, 0.5585], ["Si", 0.9995, 0.3326, 0.5584], ["C", 0.1667, 0.5, 0.544], ["C", 0.3333, 0.8333, 0.544], ["C", 0.1667, 1.0, 0.544], ["C", 0.3333, 0.3333, 0.544], ["C", 0.5, 0.6667, 0.544], ["C", 0.5, 0.1667, 0.544], ["C", 0.6667, 0.5, 0.544], ["C", 0.8333, 0.8333, 0.544], ["C", 0.6667, 1.0, 0.544], ["C", 0.8333, 0.3333, 0.544], ["C", 0.0, 0.6667, 0.544], ["C", 0.0, 0.1667, 0.544], ["Si", 0.1667, 0.5, 0.5015], ["Si", 0.3333, 0.8333, 0.5015], ["Si", 0.1667, 1.0, 0.5015], ["Si", 0.3333, 0.3333, 0.5015], ["Si", 0.5, 0.6667, 0.5015], ["Si", 0.5, 0.1667, 0.5015], ["Si", 0.6667, 0.5, 0.5015], ["Si", 0.8333, 0.8333, 0.5015], ["Si", 0.6667, 1.0, 0.5015], ["Si", 0.8333, 0.3333, 0.5015], ["Si", 0.0, 0.6667, 0.5015], ["Si", 0.0, 0.1667, 0.5015], ["C", 0.1667, 0.6667, 0.4874], ["C", 0.3333, 0.0, 0.4874], ["C", 0.1667, 0.1667, 0.4874], ["C", 0.3333, 0.5, 0.4874], ["C", 0.5, 0.8333, 0.4874], ["C", 0.5, 0.3333, 0.4874], ["C", 0.6667, 0.6667, 0.4874], ["C", 0.8333, 0.0, 0.4874], ["C", 0.6667, 0.1667, 0.4874], ["C", 0.8333, 0.5, 0.4874], ["C", 0.0, 0.8333, 0.4874], ["C", 0.0, 0.3333, 0.4874], ["Si", 0.1667, 0.6667, 0.4451], ["Si", 0.3333, 0.0, 0.4451], ["Si", 0.1667, 0.1667, 0.4451], ["Si", 0.3333, 0.5, 0.4451], ["Si", 0.5, 0.8333, 0.4451], ["Si", 0.5, 0.3333, 0.4451], ["Si", 0.6667, 0.6667, 0.4451], ["Si", 0.8333, 0.0, 0.4451], ["Si", 0.6667, 0.1667, 0.4451], ["Si", 0.8333, 0.5, 0.4451], ["Si", 0.0, 0.8333, 0.4451], ["Si", 0.0, 0.3333, 0.4451], ["C", 1.0, 0.5, 0.4311], ["C", 0.1667, 0.8333, 0.4311], ["C", 0.0, 0.0, 0.4311], ["C", 0.1667, 0.3333, 0.4311], ["C", 0.3333, 0.6667, 0.4311], ["C", 0.3333, 0.1667, 0.4311], ["C", 0.5, 0.5, 0.4311], ["C", 0.6667, 0.8333, 0.4311], ["C", 0.5, 1.0, 0.4311], ["C", 0.6667, 0.3333, 0.4311], ["C", 0.8333, 0.6667, 0.4311], ["C", 0.8333, 0.1667, 0.4311], ["Si", 1.0, 0.5, 0.3886], ["Si", 0.1667, 0.8333, 0.3886], ["Si", 0.0, 0.0, 0.3886], ["Si", 0.1667, 0.3333, 0.3886], ["Si", 0.3333, 0.6667, 0.3886], ["Si", 0.3333, 0.1667, 0.3886], ["Si", 0.5, 0.5, 0.3886], ["Si", 0.6667, 0.8333, 0.3886], ["Si", 0.5, 1.0, 0.3886], ["Si", 0.6667, 0.3333, 0.3886], ["Si", 0.8333, 0.6667, 0.3886], ["Si", 0.8333, 0.1667, 0.3886], ["C", 0.1667, 0.6667, 0.3745], ["C", 0.3333, 0.0, 0.3745], ["C", 0.1667, 0.1667, 0.3745], ["C", 0.3333, 0.5, 0.3745], ["C", 0.5, 0.8333, 0.3745], ["C", 0.5, 0.3333, 0.3745], ["C", 0.6667, 0.6667, 0.3745], ["C", 0.8333, 0.0, 0.3745], ["C", 0.6667, 0.1667, 0.3745], ["C", 0.8333, 0.5, 0.3745], ["C", 0.0, 0.8333, 0.3745], ["C", 0.0, 0.3333, 0.3745], ["H", 0.1667, 0.6667, 0.3505], ["H", 0.3333, 0.0, 0.3505], ["H", 0.1667, 0.1667, 0.3505], ["H", 0.3333, 0.5, 0.3505], ["H", 0.5, 0.8333, 0.3505], ["H", 0.5, 0.3333, 0.3505], ["H", 0.6667, 0.6667, 0.3505], ["H", 0.8333, 0.0, 0.3505], ["H", 0.6667, 0.1667, 0.3505], ["H", 0.8333, 0.5, 0.3505], ["H", 0.0, 0.8333, 0.3505], ["H", 0.0, 0.3333, 0.3505], ["Si", 0.0036, 0.4967, 0.0016], ["Si", 0.1684, 0.8267, 0.9992], ["Si", 0.0054, 0.0044, 0.9988], ["Si", 0.1728, 0.3319, 0.9976], ["Si", 0.3355, 0.6639, 0.003], ["Si", 0.3324, 0.1621, 0.9999], ["Si", 0.5016, 0.496, 0.0004], ["Si", 0.6657, 0.8309, 0.0013], ["Si", 0.5006, 0.997, 0.0008], ["Si", 0.6674, 0.3336, 0.9973], ["Si", 0.8365, 0.6677, 0.0009], ["Si", 0.836, 0.1638, 0.9979], ["C", 0.1682, 0.6639, 0.0157], ["C", 0.3332, 0.9954, 0.0135], ["C", 0.1694, 0.1665, 0.0149], ["C", 0.3361, 0.4978, 0.0143], ["C", 0.5013, 0.8322, 0.0158], ["C", 0.5025, 0.3302, 0.014], ["C", 0.668, 0.6652, 0.0143], ["C", 0.8339, 0.9973, 0.0135], ["C", 0.6689, 0.1674, 0.0118], ["C", 0.8348, 0.498, 0.0132], ["C", 0.0041, 0.8338, 0.0126], ["C", 0.0021, 0.3291, 0.0131], ["Si", 0.167, 0.6665, 0.0572], ["Si", 0.3327, 0.9989, 0.0561], ["Si", 0.167, 0.167, 0.0563], ["Si", 0.3334, 0.4987, 0.0565], ["Si", 0.5001, 0.8332, 0.0573], ["Si", 0.5005, 0.3325, 0.0562], ["Si", 0.6666, 0.6665, 0.0566], ["Si", 0.8337, 0.9998, 0.056], ["Si", 0.6672, 0.1676, 0.0555], ["Si", 0.8328, 0.4988, 0.0561], ["Si", 0.0012, 0.8339, 0.0558], ["Si", 0.0006, 0.3318, 0.0558], ["C", 0.1667, 0.5, 0.0704], ["C", 0.3333, 0.8333, 0.0704], ["C", 0.1667, 1.0, 0.0704], ["C", 0.3333, 0.3333, 0.0704], ["C", 0.5, 0.6667, 0.0704], ["C", 0.5, 0.1667, 0.0704], ["C", 0.6667, 0.5, 0.0704], ["C", 0.8333, 0.8333, 0.0704], ["C", 0.6667, 1.0, 0.0704], ["C", 0.8333, 0.3333, 0.0704], ["C", 0.0, 0.6667, 0.0704], ["C", 0.0, 0.1667, 0.0704], ["Si", 0.1667, 0.5, 0.1129], ["Si", 0.3333, 0.8333, 0.1129], ["Si", 0.1667, 1.0, 0.1129], ["Si", 0.3333, 0.3333, 0.1129], ["Si", 0.5, 0.6667, 0.1129], ["Si", 0.5, 0.1667, 0.1129], ["Si", 0.6667, 0.5, 0.1129], ["Si", 0.8333, 0.8333, 0.1129], ["Si", 0.6667, 1.0, 0.1129], ["Si", 0.8333, 0.3333, 0.1129], ["Si", 0.0, 0.6667, 0.1129], ["Si", 0.0, 0.1667, 0.1129], ["C", 0.1667, 0.6667, 0.1271], ["C", 0.3333, 0.0, 0.1271], ["C", 0.1667, 0.1667, 0.1271], ["C", 0.3333, 0.5, 0.1271], ["C", 0.5, 0.8333, 0.1271], ["C", 0.5, 0.3333, 0.1271], ["C", 0.6667, 0.6667, 0.1271], ["C", 0.8333, 0.0, 0.1271], ["C", 0.6667, 0.1667, 0.1271], ["C", 0.8333, 0.5, 0.1271], ["C", 0.0, 0.8333, 0.1271], ["C", 0.0, 0.3333, 0.1271], ["Si", 0.1667, 0.6667, 0.1694], ["Si", 0.3333, 0.0, 0.1694], ["Si", 0.1667, 0.1667, 0.1694], ["Si", 0.3333, 0.5, 0.1694], ["Si", 0.5, 0.8333, 0.1694], ["Si", 0.5, 0.3333, 0.1694], ["Si", 0.6667, 0.6667, 0.1694], ["Si", 0.8333, 0.0, 0.1694], ["Si", 0.6667, 0.1667, 0.1694], ["Si", 0.8333, 0.5, 0.1694], ["Si", 0.0, 0.8333, 0.1694], ["Si", 0.0, 0.3333, 0.1694], ["C", 1.0, 0.5, 0.1834], ["C", 0.1667, 0.8333, 0.1834], ["C", 0.0, 0.0, 0.1834], ["C", 0.1667, 0.3333, 0.1834], ["C", 0.3333, 0.6667, 0.1834], ["C", 0.3333, 0.1667, 0.1834], ["C", 0.5, 0.5, 0.1834], ["C", 0.6667, 0.8333, 0.1834], ["C", 0.5, 1.0, 0.1834], ["C", 0.6667, 0.3333, 0.1834], ["C", 0.8333, 0.6667, 0.1834], ["C", 0.8333, 0.1667, 0.1834], ["Si", 1.0, 0.5, 0.2258], ["Si", 0.1667, 0.8333, 0.2258], ["Si", 0.0, 0.0, 0.2258], ["Si", 0.1667, 0.3333, 0.2258], ["Si", 0.3333, 0.6667, 0.2258], ["Si", 0.3333, 0.1667, 0.2258], ["Si", 0.5, 0.5, 0.2258], ["Si", 0.6667, 0.8333, 0.2258], ["Si", 0.5, 1.0, 0.2258], ["Si", 0.6667, 0.3333, 0.2258], ["Si", 0.8333, 0.6667, 0.2258], ["Si", 0.8333, 0.1667, 0.2258], ["C", 0.1667, 0.6667, 0.24], ["C", 0.3333, 0.0, 0.24], ["C", 0.1667, 0.1667, 0.24], ["C", 0.3333, 0.5, 0.24], ["C", 0.5, 0.8333, 0.24], ["C", 0.5, 0.3333, 0.24], ["C", 0.6667, 0.6667, 0.24], ["C", 0.8333, 0.0, 0.24], ["C", 0.6667, 0.1667, 0.24], ["C", 0.8333, 0.5, 0.24], ["C", 0.0, 0.8333, 0.24], ["C", 0.0, 0.3333, 0.24], ["H", 0.1667, 0.6667, 0.264], ["H", 0.3333, 0.0, 0.264], ["H", 0.1667, 0.1667, 0.264], ["H", 0.3333, 0.5, 0.264], ["H", 0.5, 0.8333, 0.264], ["H", 0.5, 0.3333, 0.264], ["H", 0.6667, 0.6667, 0.264], ["H", 0.8333, 0.0, 0.264], ["H", 0.6667, 0.1667, 0.264], ["H", 0.8333, 0.5, 0.264], ["H", 0.0, 0.8333, 0.264], ["H", 0.0, 0.3333, 0.264], ["O", 0.127, 0.8678, 0.777], ["O", 0.2096, 0.0869, 0.6972], ["Be", 0.4741, 0.3069, 0.9527], ["Si", 0.905, 0.5313, 0.8356], ["Si", 0.3205, 0.229, 0.7177], ["O", 0.6783, 0.5826, 0.6935], ["Be", 0.3438, 0.4288, 0.7584], ["O", 0.6767, 0.7721, 0.761], ["N", 0.7741, 0.8796, 0.7086], ["O", 0.4986, 0.973, 0.9643], ["O", 0.8361, 0.1525, 0.9614], ["N", 0.9993, 0.5697, 0.7547], ["Be", 0.507, 0.5183, 0.8971], ["Si", 0.0194, 0.5199, 0.7185], ["O", 0.9571, 0.6051, 0.6982], ["N", 0.2865, 0.1284, 0.8536], ["Si", 0.0072, 0.4809, 0.8939], ["N", 0.4792, 0.829, 0.9135], ["Si", 0.8589, 0.1986, 0.6929], ["N", 0.9991, 0.3005, 0.7701], ["Si", 0.298, 0.243, 0.8839], ["O", 0.4235, 0.3542, 0.6942], ["O", 0.682, 0.1433, 0.9083], ["O", 0.962, 0.6765, 0.8141], ["Si", 0.5793, 0.619, 0.7761], ["O", 0.418, 0.0108, 0.8852], ["Si", 0.9884, 0.6512, 0.6636], ["O", 0.8539, 0.6636, 0.649], ["O", 0.4853, 0.5012, 0.649], ["O", 0.3448, 0.7815, 0.7575], ["Si", 0.8345, 0.8686, 0.7432], ["N", 0.8901, 0.4148, 0.8061], ["Be", 0.9206, 0.9679, 0.8913], ["Si", 0.5947, 0.9938, 0.8257], ["N", 0.0179, 0.0336, 0.9612], ["O", 0.1988, 0.3381, 0.6507], ["O", 0.003, 0.265, 0.83], ["O", 0.8539, 0.1911, 0.6559], ["Si", 0.3104, 0.7653, 0.7214], ["O", 0.6376, 0.3689, 0.6531], ["O", 0.9002, 0.8172, 0.886], ["Si", 0.4955, 0.8289, 0.9512], ["O", 0.9738, 0.8599, 0.6925], ["N", 0.5086, 0.487, 0.9609], ["O", 0.9972, 0.5172, 0.6488], ["N", 0.1887, 0.8357, 0.7204], ["Be", 0.5361, 0.7596, 0.861], ["Si", 0.3606, 0.7133, 0.7879], ["O", 0.6848, 0.5777, 0.9132], ["N", 0.1453, 0.8197, 0.6568], ["O", 0.0281, 0.5102, 0.9652], ["O", 0.2236, 0.3325, 0.868], ["O", 0.86, 0.43, 0.9119], ["O", 0.9246, 0.3584, 0.707], ["N", 0.973, 0.0226, 0.759], ["O", 0.1679, 0.7929, 0.9624], ["O", 0.1947, 0.5896, 0.7141], ["Be", 0.7892, 0.7424, 0.6949], ["O", 0.6817, 0.3592, 0.7654], ["N", 0.2038, 0.3383, 0.9593], ["N", 0.1657, 0.6033, 0.9133], ["O", 0.3509, 0.6777, 0.8638], ["Si", 0.5559, 0.9875, 0.8921], ["N", 0.7633, 0.5402, 0.8542], ["O", 0.4961, 0.8347, 0.8073], ["O", 0.9755, 0.2975, 0.8896], ["Si", 0.0423, 0.199, 0.7462], ["Si", 0.1452, 0.9088, 0.6903], ["Si", 0.0513, 0.2491, 0.8627], ["Si", 0.4723, 0.8113, 0.6652], ["O", 0.4532, 0.3516, 0.8978], ["O", 0.8207, 0.6584, 0.9641], ["Be", 0.1104, 0.0472, 0.8461], ["Si", 0.1045, 0.8309, 0.8143], ["Si", 0.3541, 0.0081, 0.8521], ["O", 0.6386, 0.8256, 0.9641], ["N", 0.3303, 0.1661, 0.9618], ["N", 0.4671, 0.8217, 0.7029], ["N", 0.3379, 0.6693, 0.9631], ["O", 0.8969, 0.7524, 0.7456], ["N", 0.0377, 0.551, 0.8592], ["N", 0.6005, 0.6455, 0.867], ["O", 0.0033, 0.0762, 0.8643], ["O", 0.4719, 0.9546, 0.6505], ["O", 0.6573, 0.6245, 0.8067], ["Be", 0.8888, 0.0524, 0.9472], ["O", 0.4658, 0.3957, 0.8341], ["Be", 0.0591, 0.9802, 0.7821], ["Si", 0.5133, 0.2953, 0.7654], ["O", 0.7056, 0.0901, 0.7065], ["Be", 0.7283, 0.303, 0.9271], ["Be", 0.3902, 0.2435, 0.8244], ["O", 0.0617, 0.9619, 0.817], ["Si", 0.569, 0.4487, 0.674], ["N", 0.2294, 0.2886, 0.7405], ["Be", 0.3307, 0.497, 0.6572], ["Be", 0.8365, 0.4488, 0.7735], ["Si", 0.8969, 0.2557, 0.8024], ["Be", 0.3531, 0.4869, 0.9475], ["O", 0.407, 0.5879, 0.7776], ["O", 0.3895, 0.5474, 0.913], ["N", 0.6146, 0.9395, 0.8604], ["N", 0.2289, 0.844, 0.8383], ["Si", 0.1817, 0.1703, 0.9482], ["O", 0.7411, 0.1025, 0.8067], ["O", 0.313, 0.1643, 0.6479], ["Si", 0.0501, 0.7524, 0.748], ["N", 0.3412, 0.6509, 0.6511], ["Si", 0.6128, 0.5388, 0.8388], ["Si", 0.3396, 0.661, 0.9004], ["Si", 0.1689, 0.6471, 0.9504], ["Be", 0.2065, 0.6712, 0.845], ["Be", 0.6463, 0.9282, 0.7093], ["O", 0.4326, 0.1978, 0.7361], ["O", 0.0184, 0.0468, 0.6527], ["Be", 0.1842, 0.1754, 0.6598], ["O", 0.6323, 0.8342, 0.6519], ["N", 0.6547, 0.3535, 0.9557], ["Si", 0.7641, 0.662, 0.8812], ["O", 0.2053, 0.6143, 0.8043], ["O", 0.8565, 0.0312, 0.9131], ["O", 0.5078, 0.4567, 0.7595], ["O", 0.1862, 0.1515, 0.9111], ["O", 0.4032, 0.2127, 0.7921], ["Be", 0.8378, 0.1607, 0.9073], ["Si", 0.6794, 0.5298, 0.9482], ["Be", 0.0569, 0.4964, 0.7841], ["O", 0.4976, 0.0733, 0.8297], ["O", 0.983, 0.1584, 0.7072], ["Be", 0.9334, 0.9872, 0.6898]]}, "definitions": "The barrier for holes is the channel's valence edge less the insulator's, and that for electrons is the insulator's conduction edge less the channel's. By our own rule, the glass's valence edge passes over one filled level for every 20 anions, which in oxides usually puts it 0.2 to 0.7 eV under the highest, and with nitrogen can put it further. Its conduction edge passes over up to as many empty levels that are spread over fewer than ten atoms.", "run_times": ["r²SCAN and HSE06 on the channel's crystal (8 atoms): 8 s on 16 vCPUs (Intel Xeon).", "melt, quench and vibrations of the glass with PET-MAD, 6 runs (131 atoms): 2,551 to 3,394 s each on 4 vCPUs (AMD EPYC).", "r²SCAN relaxation of the glass in the DFT code, 6 runs (131 atoms): 163 to 648 s each on 16 vCPUs (AMD EPYC, Intel Xeon).", "levels of the glass in the DFT code, once with HSE06 and twice with dielectric-dependent PBE0, 6 runs (131 atoms): 160 to 333 s each on 16 vCPUs (AMD EPYC, Intel Xeon).", "melt and quench of the insulator on the channel with PET-MAD, 10 runs (298 atoms): 1,390 to 1,984 s each on 16 vCPUs (AMD EPYC).", "r²SCAN relaxation of the stack in the DFT code, 10 runs (394 atoms): 148 to 304 s each on 16 vCPUs (AMD EPYC, Intel Xeon)."]}